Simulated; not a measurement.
{"material": "amorphous Sc₂O₃ on monolayer MoS₂", "family": "amorphous insulators on monolayer channels", "design": {"channel": "MoS2", "host": "Sc", "guest": null, "share": 0.2, "nitrogen": 0}, "what": "one periodic stack of amorphous Sc₂O₃ and monolayer MoS₂, with two interfaces", "formula": "Mo12Sc46H8O73S24", "method": "A stack is periodic, with one perfect trigonal prismatic sheet of 12 formula units between the two faces of a film of the insulator. The film was melted and quenched alone by the learned potential PET-MAD, with every mass set to 25 u, and four hydrogens on each face, which extra anions balance (two H₂O in an oxide). Restraints kept it within 21 Å, the anions apart, and each hydrogen on an anion near its face. That potential, with D3's dispersion, laid the sheet on the film and set the stack's height. Then r²SCAN+rVV10 relaxed its atoms for up to about eight steps at Γ, and r²SCAN at one other k-point lined up the sheet and the film's middle by the potentials at their atoms. The insulator's edges are medians over 6 cells of the glass alone, which PET-MAD quenched and r²SCAN relaxed. They are from PBE0 with 1/ε∞ of exact exchange, in one snapshot of PET-MAD's zero-point and 300 K vibrations. The sheet is cut from the 2H crystal, as r²SCAN+rVV10 relaxes that. Its edges are the free sheet's in HSE06, each moved as spin–orbit coupling moves r²SCAN's. The code is our DFT code, but for the crystal, the spin–orbit shifts and the glass's ε∞, which are VASP's.", "check_against_measurements": {"summary": "This method failed its check, against 20 barriers for holes by photoemission on MoS₂ and WS₂ of one or more layers. A change of insulator was 1.31 eV off (root mean square), where 0.5 was allowed and predicting no change gives 1.28. The values were 1.0 eV off, and the worst, one each of TiO₂ and ZnO, 2.5 eV. Three changes of channel on silica were 0.95 eV off, against 0.57. Six conduction edges by internal photoemission were from 0.4 eV too low to 1.4 eV too high. These figures are from before hydrogen was tethered to the anions in the melt. The channel's gap, which the barrier for electrons subtracts, is unchecked, as are the density, the permittivity and the bonds.", "properties": {}}, "caveats": ["The barriers rest on the dipoles of the film's faces, which the potential and the assumed amount of hydrogen set, and the standard errors leave that out. The potential feels no long-range field, and nothing keeps a film unpolarised. So a stack's barriers are for the film's middle, between faces whose own can differ by 2 eV. An insulator that is grown on a sheet may meet it quite differently, and its screening of the sheet's gap isn't included.", "A stack has a gap if r²SCAN gives it over 0.3 eV at its one k-point. The others are averaged in, and the mean is unsound if they are the majority.", "By our own rule, a cell is partly crystallised if its cations' strongest Bragg peak is over half a perfect crystal's. Glassy ones have 0.15 to 0.4 of it, and some lie between.", "The hybrid's gaps of these glasses can miss those of real films by about 2 eV either way. Silica's is 9.9 eV against a measured 8.9 (Afanas'ev and Stesmans, 2000).", "The quick quench leaves defects in some films, such as molecules of water, or silicon with under four anions."], "this_stack": {"electron_barrier_ev": 2.848, "hole_barrier_ev": 0.841, "r2scan_gap_at_one_k_point_ev": 1.926}, "mean_of_all_stacks": {"electron_barrier_ev": 2.742, "hole_barrier_ev": 0.947, "percent_with_a_gap": 100.0}, "partly_crystallised": false, "strongest_bragg_peak_of_the_cations": 0.282, "closest_pair_across_without_hydrogen": {"atoms": "S–O", "angstrom": 2.62}, "hydrogens_on_no_anion": 0, "oxygens_with_two_or_more_hydrogens": 0, "quench_ps": 15.0, "structure_from_learned_potential": {"lattice_angstrom": [[11.0, 0.0, 0.0], [-5.5, 9.526, 0.0], [0.0, 0.0, 22.105]], "sites_fractional": [["Mo", 0.1582, 0.6474, 0.0679], ["S", 0.8259, 0.3134, 0.9978], ["S", 0.8229, 0.3124, 0.1388], ["Mo", 0.3271, 0.9823, 0.0693], ["S", 0.9897, 0.6476, 0.9985], ["S", 0.9888, 0.6441, 0.1378], ["Mo", 0.1575, 0.1501, 0.0714], ["S", 0.8252, 0.8156, 0.9992], ["S", 0.8234, 0.8151, 0.1405], ["Mo", 0.3244, 0.4808, 0.0697], ["S", 0.9922, 0.1481, 0.9997], ["S", 0.9891, 0.1476, 0.141], ["Mo", 0.4937, 0.8153, 0.0665], ["S", 0.1577, 0.4794, 0.9989], ["S", 0.1568, 0.4828, 0.1398], ["Mo", 0.4888, 0.3123, 0.0705], ["S", 0.1587, 0.9849, 0.0026], ["S", 0.1581, 0.9803, 0.1405], ["Mo", 0.6575, 0.6486, 0.0694], ["S", 0.3233, 0.3136, 0.0002], ["S", 0.3247, 0.3162, 0.1412], ["Mo", 0.8245, 0.982, 0.0693], ["S", 0.4911, 0.6454, 0.9977], ["S", 0.4914, 0.6503, 0.1388], ["Mo", 0.6579, 0.1477, 0.0682], ["S", 0.3246, 0.8155, 0.9972], ["S", 0.3296, 0.8145, 0.1361], ["Mo", 0.8237, 0.478, 0.0685], ["S", 0.4908, 0.149, 0.9986], ["S", 0.4925, 0.1472, 0.1401], ["Mo", 0.9895, 0.8139, 0.0701], ["S", 0.6548, 0.4778, 0.001], ["S", 0.6588, 0.4818, 0.1397], ["Mo", 0.9903, 0.3132, 0.0695], ["S", 0.6605, 0.9834, 0.9973], ["S", 0.6567, 0.9809, 0.1383], ["Sc", 0.5425, 0.0639, 0.6874], ["O", 0.2894, 0.8203, 0.4561], ["O", 0.7254, 0.6077, 0.8783], ["Sc", 0.8582, 0.7006, 0.4272], ["Sc", 0.9307, 0.7353, 0.8366], ["O", 0.2998, 0.5769, 0.4218], ["Sc", 0.9906, 0.2791, 0.675], ["Sc", 0.9556, 0.906, 0.7231], ["O", 0.1722, 0.2942, 0.2903], ["O", 0.7237, 0.7343, 0.5847], ["Sc", 0.8517, 0.4423, 0.4969], ["O", 0.595, 0.894, 0.5792], ["Sc", 0.2426, 0.9344, 0.8083], ["O", 0.8047, 0.6095, 0.5088], ["O", 0.1376, 0.3826, 0.6132], ["O", 0.3718, 0.4185, 0.5423], ["Sc", 0.8829, 0.341, 0.7952], ["O", 0.23, 0.7434, 0.7875], ["O", 0.9002, 0.5505, 0.7977], ["O", 0.8845, 0.5287, 0.4137], ["O", 0.8241, 0.8819, 0.4262], ["O", 0.5693, 0.6415, 0.4724], ["O", 0.0892, 0.3876, 0.7763], ["O", 0.3678, 0.3736, 0.3879], ["Sc", 0.4125, 0.7565, 0.6474], ["O", 0.5247, 0.0836, 0.5236], ["O", 0.9975, 0.93, 0.633], ["O", 0.5533, 0.3452, 0.5014], ["O", 0.0553, 0.8194, 0.7606], ["O", 0.285, 0.1012, 0.5329], ["O", 0.4048, 0.1316, 0.4196], ["O", 0.0612, 0.7988, 0.4025], ["O", 0.7083, 0.618, 0.3619], ["O", 0.9211, 0.4128, 0.7009], ["Sc", 0.4317, 0.8198, 0.8092], ["Sc", 0.6794, 0.8431, 0.4957], ["Sc", 0.106, 0.0977, 0.3301], ["O", 0.7096, 0.146, 0.7585], ["O", 0.1407, 0.0813, 0.4235], ["Sc", 0.647, 0.6358, 0.6778], ["O", 0.1049, 0.8563, 0.8812], ["O", 0.4723, 0.2874, 0.8339], ["O", 0.2166, 0.7187, 0.3383], ["O", 0.381, 0.9385, 0.6222], ["Sc", 0.6259, 0.7029, 0.832], ["O", 0.3101, 0.6719, 0.566], ["O", 0.5706, 0.4418, 0.6245], ["Sc", 0.7553, 0.9903, 0.7679], ["Sc", 0.5879, 0.1195, 0.4352], ["O", 0.4374, 0.5867, 0.6687], ["Sc", 0.5139, 0.5758, 0.3888], ["Sc", 0.2019, 0.9476, 0.4612], ["O", 0.4154, 0.6286, 0.8162], ["O", 0.2013, 0.0999, 0.7908], ["O", 0.7431, 0.0342, 0.312], ["O", 0.9359, 0.6314, 0.2965], ["Sc", 0.8163, 0.9407, 0.6147], ["Sc", 0.4799, 0.2166, 0.574], ["O", 0.9842, 0.1767, 0.3735], ["Sc", 0.4198, 0.8744, 0.5286], ["O", 0.7831, 0.237, 0.4843], ["Sc", 0.5974, 0.5301, 0.5379], ["Sc", 0.4446, 0.1455, 0.3312], ["Sc", 0.4097, 0.804, 0.3809], ["O", 0.1487, 0.3043, 0.4696], ["O", 0.7506, 0.8516, 0.6987], ["Sc", 0.1021, 0.5685, 0.6005], ["Sc", 0.1948, 0.9579, 0.6056], ["O", 0.0918, 0.7353, 0.6373], ["Sc", 0.249, 0.4967, 0.5082], ["O", 0.6412, 0.218, 0.6225], ["O", 0.828, 0.6293, 0.6777], ["O", 0.6334, 0.8883, 0.8364], ["Sc", 0.984, 0.1064, 0.4569], ["Sc", 0.7619, 0.864, 0.3384], ["Sc", 0.1092, 0.6278, 0.416], ["O", 0.5643, 0.9133, 0.4548], ["Sc", 0.3313, 0.382, 0.6313], ["Sc", 0.7175, 0.1218, 0.5598], ["O", 0.0494, 0.4478, 0.3565], ["O", 0.069, 0.5225, 0.5029], ["O", 0.6915, 0.2634, 0.3676], ["O", 0.2764, 0.3404, 0.7285], ["O", 0.885, 0.4907, 0.588], ["O", 0.4216, 0.9744, 0.8569], ["O", 0.4926, 0.9967, 0.3474], ["O", 0.6192, 0.5778, 0.7666], ["Sc", 0.179, 0.378, 0.3808], ["Sc", 0.7617, 0.4626, 0.3287], ["O", 0.9108, 0.1612, 0.8377], ["Sc", 0.9127, 0.708, 0.5894], ["O", 0.2462, 0.0427, 0.3034], ["O", 0.0798, 0.8422, 0.533], ["Sc", 0.5646, 0.1509, 0.8196], ["Sc", 0.1043, 0.2106, 0.7923], ["Sc", 0.097, 0.8275, 0.3091], ["O", 0.5616, 0.3417, 0.2874], ["O", 0.6083, 0.3197, 0.7364], ["O", 0.8484, 0.0274, 0.5284], ["Sc", 0.6796, 0.451, 0.8075], ["O", 0.3317, 0.1857, 0.6471], ["O", 0.9539, 0.9111, 0.3062], ["Sc", 0.2888, 0.5275, 0.7468], ["O", 0.407, 0.0575, 0.7483], ["O", 0.826, 0.1278, 0.6357], ["O", 0.8447, 0.8461, 0.8068], ["O", 0.5193, 0.8803, 0.7219], ["O", 0.8661, 0.3768, 0.2712], ["Sc", 0.3382, 0.2603, 0.465], ["Sc", 0.7483, 0.4163, 0.6623], ["O", 0.545, 0.7453, 0.3433], ["O", 0.7319, 0.3139, 0.8532], ["Sc", 0.0639, 0.6505, 0.7271], ["Sc", 0.0552, 0.553, 0.2769], ["O", 0.9714, 0.1054, 0.7282], ["Sc", 0.3799, 0.2277, 0.7382], ["Sc", 0.8573, 0.2506, 0.3348], ["O", 0.2187, 0.6184, 0.6851], ["O", 0.1626, 0.7603, 0.2337], ["H", 0.2629, 0.8037, 0.2382], ["H", 0.249, 0.3287, 0.262], ["H", 0.6435, 0.0101, 0.314], ["H", 0.5343, 0.3711, 0.2515], ["H", 0.8763, 0.1289, 0.878], ["H", 0.4236, 0.2751, 0.8715], ["H", 0.129, 0.8974, 0.9212], ["H", 0.7116, 0.5696, 0.9192]]}, "structure_after_r2scan": {"lattice_angstrom": [[11.0, 0.0, 0.0], [-5.5, 9.526, 0.0], [0.0, 0.0, 22.105]], "sites_fractional": [["Mo", 0.1988, 0.613, 0.071], ["S", 0.8643, 0.2774, 0.9999], ["S", 0.8651, 0.2787, 0.1416], ["Mo", 0.3666, 0.9469, 0.0726], ["S", 0.0318, 0.6133, 0.0003], ["S", 0.0282, 0.6074, 0.1404], ["Mo", 0.1987, 0.1144, 0.0717], ["S", 0.8664, 0.7804, 0.0019], ["S", 0.8657, 0.7795, 0.1432], ["Mo", 0.3653, 0.4469, 0.0717], ["S", 0.0315, 0.1122, 0.0006], ["S", 0.0319, 0.1138, 0.1426], ["Mo", 0.5325, 0.7799, 0.0715], ["S", 0.1989, 0.4463, 0.0005], ["S", 0.1976, 0.4466, 0.1421], ["Mo", 0.5317, 0.2795, 0.072], ["S", 0.2016, 0.9479, 0.0033], ["S", 0.1988, 0.9485, 0.1424], ["Mo", 0.6991, 0.6129, 0.072], ["S", 0.3656, 0.2804, 0.001], ["S", 0.3652, 0.2804, 0.1427], ["Mo", 0.8657, 0.9464, 0.0721], ["S", 0.5318, 0.6134, 0.0012], ["S", 0.5322, 0.613, 0.1427], ["Mo", 0.6988, 0.1126, 0.0715], ["S", 0.3662, 0.7811, 0.0008], ["S", 0.3659, 0.7787, 0.1419], ["Mo", 0.8638, 0.4436, 0.0702], ["S", 0.532, 0.113, 0.0013], ["S", 0.5333, 0.1139, 0.1432], ["Mo", 0.0323, 0.7796, 0.0724], ["S", 0.6968, 0.4449, 0.001], ["S", 0.7, 0.4459, 0.1423], ["Mo", 0.0314, 0.2793, 0.071], ["S", 0.6995, 0.9461, 0.0009], ["S", 0.6987, 0.9461, 0.1426], ["Sc", 0.5198, 0.0746, 0.6866], ["O", 0.278, 0.8297, 0.4549], ["O", 0.7001, 0.6118, 0.8789], ["Sc", 0.8513, 0.713, 0.4283], ["Sc", 0.904, 0.7382, 0.8326], ["O", 0.2924, 0.5888, 0.4188], ["Sc", 0.9766, 0.292, 0.6779], ["Sc", 0.9621, 0.9444, 0.7298], ["O", 0.1676, 0.3063, 0.289], ["O", 0.7195, 0.7456, 0.5834], ["Sc", 0.8445, 0.4494, 0.495], ["O", 0.5832, 0.9022, 0.577], ["Sc", 0.2176, 0.9369, 0.8081], ["O", 0.7915, 0.611, 0.5077], ["O", 0.1291, 0.3957, 0.6168], ["O", 0.3597, 0.4266, 0.5417], ["Sc", 0.8669, 0.3523, 0.7984], ["O", 0.2106, 0.7513, 0.7857], ["O", 0.8765, 0.5532, 0.7977], ["O", 0.8766, 0.5403, 0.4117], ["O", 0.8159, 0.8928, 0.4262], ["O", 0.5557, 0.6507, 0.4723], ["O", 0.0776, 0.4046, 0.771], ["O", 0.3589, 0.3835, 0.3865], ["Sc", 0.4049, 0.7672, 0.6446], ["O", 0.5164, 0.0939, 0.5224], ["O", 0.9983, 0.9534, 0.6383], ["O", 0.5397, 0.3529, 0.4999], ["O", 0.031, 0.8209, 0.7592], ["O", 0.2746, 0.1086, 0.5313], ["O", 0.3946, 0.1405, 0.4184], ["O", 0.0523, 0.8095, 0.4], ["O", 0.7023, 0.632, 0.3618], ["O", 0.9042, 0.4228, 0.7014], ["Sc", 0.4121, 0.8295, 0.8081], ["Sc", 0.6684, 0.8531, 0.4953], ["Sc", 0.0973, 0.1073, 0.3297], ["O", 0.6945, 0.1596, 0.7605], ["O", 0.1308, 0.0921, 0.4224], ["Sc", 0.6432, 0.649, 0.6766], ["O", 0.075, 0.8583, 0.881], ["O", 0.4443, 0.2862, 0.8326], ["O", 0.2067, 0.729, 0.3369], ["O", 0.3693, 0.9493, 0.6209], ["Sc", 0.6134, 0.7195, 0.831], ["O", 0.3017, 0.682, 0.564], ["O", 0.5591, 0.4509, 0.6227], ["Sc", 0.7244, 0.9927, 0.7577], ["Sc", 0.5786, 0.1294, 0.4344], ["O", 0.4303, 0.5989, 0.6681], ["Sc", 0.5047, 0.5861, 0.3878], ["Sc", 0.1911, 0.9577, 0.4592], ["O", 0.4033, 0.6424, 0.8142], ["O", 0.1617, 0.0941, 0.7818], ["O", 0.7341, 0.043, 0.3125], ["O", 0.9289, 0.6422, 0.2924], ["Sc", 0.818, 0.9526, 0.6135], ["Sc", 0.4684, 0.2245, 0.5722], ["O", 0.9763, 0.1872, 0.3719], ["Sc", 0.4097, 0.8853, 0.5271], ["O", 0.7736, 0.2434, 0.483], ["Sc", 0.586, 0.5385, 0.5369], ["Sc", 0.4375, 0.1573, 0.3303], ["Sc", 0.4014, 0.8145, 0.3796], ["O", 0.1402, 0.3163, 0.4678], ["O", 0.7474, 0.8637, 0.6965], ["Sc", 0.0944, 0.576, 0.5984], ["Sc", 0.1804, 0.9668, 0.6041], ["O", 0.0801, 0.744, 0.6335], ["Sc", 0.2457, 0.5113, 0.5048], ["O", 0.6277, 0.2231, 0.622], ["O", 0.8163, 0.6299, 0.6748], ["O", 0.6172, 0.9053, 0.8325], ["Sc", 0.9736, 0.1178, 0.4559], ["Sc", 0.7535, 0.8719, 0.3385], ["Sc", 0.0999, 0.6385, 0.4146], ["O", 0.5527, 0.9221, 0.4534], ["Sc", 0.322, 0.3932, 0.6308], ["Sc", 0.7079, 0.1288, 0.5603], ["O", 0.0394, 0.4574, 0.355], ["O", 0.0623, 0.5335, 0.5006], ["O", 0.6827, 0.2752, 0.366], ["O", 0.2661, 0.3515, 0.7297], ["O", 0.8757, 0.4939, 0.5862], ["O", 0.394, 0.9766, 0.8588], ["O", 0.4833, 0.0074, 0.3461], ["O", 0.6181, 0.5977, 0.7667], ["Sc", 0.1695, 0.3881, 0.3791], ["Sc", 0.7551, 0.4765, 0.3281], ["O", 0.9336, 0.2268, 0.8523], ["Sc", 0.9002, 0.7096, 0.5872], ["O", 0.2381, 0.0528, 0.3024], ["O", 0.0584, 0.8547, 0.5305], ["Sc", 0.5446, 0.1535, 0.8213], ["Sc", 0.0919, 0.2344, 0.7963], ["Sc", 0.09, 0.8376, 0.3073], ["O", 0.5537, 0.3559, 0.2866], ["O", 0.5845, 0.3249, 0.7351], ["O", 0.8388, 0.038, 0.5278], ["Sc", 0.6546, 0.4535, 0.807], ["O", 0.3218, 0.1948, 0.6461], ["O", 0.9458, 0.9208, 0.3054], ["Sc", 0.2779, 0.5404, 0.7434], ["O", 0.3854, 0.0596, 0.7503], ["O", 0.8156, 0.1334, 0.6371], ["O", 0.8296, 0.8626, 0.8077], ["O", 0.5104, 0.8949, 0.7196], ["O", 0.86, 0.3855, 0.2682], ["Sc", 0.3276, 0.2692, 0.4635], ["Sc", 0.7336, 0.4208, 0.6609], ["O", 0.5369, 0.7556, 0.3423], ["O", 0.7078, 0.3203, 0.8547], ["Sc", 0.0436, 0.6566, 0.7237], ["Sc", 0.0483, 0.5621, 0.2758], ["O", 0.9467, 0.1263, 0.7367], ["Sc", 0.3563, 0.229, 0.7368], ["Sc", 0.8477, 0.2597, 0.3332], ["O", 0.2103, 0.6349, 0.6829], ["O", 0.1683, 0.7686, 0.2317], ["H", 0.2654, 0.8101, 0.2436], ["H", 0.2534, 0.3417, 0.2663], ["H", 0.6345, 0.019, 0.3141], ["H", 0.5169, 0.3911, 0.2562], ["H", 0.8701, 0.1574, 0.8805], ["H", 0.4007, 0.2768, 0.8714], ["H", 0.1162, 0.8487, 0.9178], ["H", 0.6979, 0.581, 0.92]]}, "definitions": "The barrier for holes is the channel's valence edge less the insulator's, and that for electrons is the insulator's conduction edge less the channel's. By our own rule, the glass's valence edge passes over one filled level for every 20 anions, which in oxides usually puts it 0.2 to 0.7 eV under the highest, and with nitrogen can put it further. Its conduction edge passes over up to as many empty levels that are spread over fewer than ten atoms.", "run_times": ["r²SCAN and HSE06 on the channel in our DFT code, 2 runs (3 to 12 atoms): 8 to 30 s each on 16 vCPUs (AMD EPYC, Intel Xeon).", "melt, quench and vibrations of the glass with PET-MAD, 6 runs (105 atoms): 959 to 2,937 s each on 4 vCPUs (AMD EPYC, Intel Xeon).", "r²SCAN relaxation of the glass in our DFT code, 6 runs (105 atoms): 75 to 466 s each on 16 vCPUs (AMD EPYC, Intel Xeon).", "levels of the glass in our DFT code, once with HSE06 and twice with dielectric-dependent PBE0, 6 runs (105 atoms): 253 to 497 s each on 16 vCPUs (AMD EPYC).", "melt and quench of the film with PET-MAD, 16 runs (127 atoms): 1,315 to 2,535 s each on 4 vCPUs (AMD EPYC, Intel Xeon).", "relaxation of the sheet on the film with PET-MAD and D3, 16 runs (163 atoms): 254 to 570 s each on 4 vCPUs (AMD EPYC, Intel Xeon).", "r²SCAN+rVV10 relaxation of the stack in our DFT code, 16 runs (163 atoms): 51 to 267 s each on 16 vCPUs (AMD EPYC, Intel Xeon)."]}